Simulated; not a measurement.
{"formula": "Cs3Cd2Cl4F3", "space_group": "Imm2", "property": "relaxed structure and formation energy", "method": {"name": "r²SCAN+rVV10", "program": "dft"}, "notes": ["A learned potential took the relaxation's first steps, and DFT finished it. No distortion of lower symmetry was looked for, except any that an order of spins or orbitals brings, so the crystal may be unstable against one.", "The hull is built from a list of measured and predicted phases of these elements, in the same method. Most of those were relaxed by a learned potential and then loosely by DFT, which in a few left the potential's cell as it was.", "A label such as Cs1 counts that element's sites, in the structure's order.", "The formation energy is relative to bcc Cs, hcp Cd, Cl₂ molecules and F₂ molecules.", "Our list of phases has no other structure of this formula, so none was compared.", "The gap of a halide in r²SCAN+rVV10 is typically 25 to 35% too narrow, by our tests."], "structure": {"cell": {"a": 4.504, "b": 26.572, "c": 5.227}, "sites": [["Cs", "2a", 0, 0, 0], ["Cs", "4d", 0, 0.1843, 0.0452], ["Cd", "4d", 0, 0.4157, 0.0436], ["Cl", "4d", 0, 0.3152, 0.0458], ["Cl", "4d", 0, 0.4091, 0.5469], ["F", "2b", 0, 0.5, 0.059], ["F", "4d", 0, 0.082, 0.5504]], "relaxed_in": "r²SCAN+rVV10", "before_relaxation": {"source": "a calculated one from the Alexandria database", "space_group": "Imm2", "cell": {"a": 4.64, "b": 26.909, "c": 5.35}, "sites": [["Cs", "2a", 0, 0, 0], ["Cs", "4d", 0, 0.1832, 0.0648], ["Cd", "4d", 0, 0.4149, 0.0645], ["Cl", "4d", 0, 0.3161, 0.0665], ["Cl", "4d", 0, 0.4099, 0.5705], ["F", "2b", 0, 0.5, 0.0866], ["F", "4d", 0, 0.0827, 0.5776]]}}, "values": {"formation_energy_eV_per_atom": -2.28, "energy_above_hull_meV_per_atom": 48, "cohesive_energy_eV_per_atom": 3.35, "band_gap_eV": 3.81, "gap_is_direct": false, "least_direct_gap_eV": 4.16, "density_g_per_cm3": 4.37, "volume_Å3_per_atom": 26.06, "magnetic_order": "none", "dimensions_of_bonding": 3, "is_polar": true, "nearest_neighbours_Å": {"Cd–F": 2.24, "Cd–Cl": 2.6, "Cs–F": 3.2, "Cs–Cl": 3.31}, "neighbours": {"Cs1": "8 F at 3.20 to 3.69 Å and 4 Cl at 3.31 Å [CsF₈Cl₄ cuboctahedron]", "Cs2": "7 Cl (2 at 3.35, 4 at 3.45 and 1 at 3.48 Å) and 2 F at 3.75 and 3.79 Å", "Cd": "3 F (1 at 2.24 and 2 at 2.25 Å) and 3 Cl (1 at 2.60, 1 at 2.64 and 1 at 2.67 Å) [CdF₃Cl₃ octahedron, angles 86 to 96°]", "Cl1": "1 Cd at 2.67 Å and 5 Cs (4 at 3.45 and 1 at 3.48 Å)", "Cl2": "2 Cd at 2.60 and 2.64 Å (172° apart) and 4 Cs (2 at 3.31 and 2 at 3.35 Å)", "F1": "2 Cd at 2.24 Å (176° apart) and 4 Cs (2 at 3.22 and 2 at 3.69 Å)", "F2": "2 Cd at 2.25 Å (176° apart) and 4 Cs (1 at 3.20 and 3 at 3.61 to 3.79 Å)"}, "shortest_distances_of_other_pairs_Å": {"Cs–Cd": 3.97}, "lowest_mixture_of_other_formulas": [{"formula": "Cs2CdCl4", "space_group": "I4/mmm", "share_of_atoms": 0.583, "formation_energy_eV_per_atom": -2.007}, {"formula": "CsCdF3", "space_group": "Pm-3m", "share_of_atoms": 0.417, "formation_energy_eV_per_atom": -2.777, "structure_is_from": "the Materials Project"}], "energy_above_that_mixture_meV_per_atom": 48}, "notes_on_the_results": {"notes": ["Through its 3 Cl and 3 F, Cd shares corners with 5 Cd (Cd–F/Cl–Cd 172 to 176°). That count leaves out Cs.", "No moments survive from a start with parallel spins.", "The band gap is indirect, from the zone-boundary point k = (0.5, 0, 0.5) to Γ. The least direct gap lies at Γ. Here k is in the reciprocal axes of the conventional cell."], "on_the_method": {"known_error": "On compounds with a large volume per atom in our tests, it missed measured formation enthalpies by 0.06 eV per atom and volumes by 1.7% on average. Its competing phases and elements may have used any of our builds. Put on one zero, their energies agreed within 0.13 meV per atom in nine of ten, but about one magnetic run in fifty ended in another state."}}, "run_times": {"relaxation_and_ground_state": ["The learned potential PET-MAD, first guess at the structure, which DFT may not use (12 atoms): 11 s on 4 vCPUs (AMD EPYC).", "r²SCAN+rVV10 single point, 2 runs (12 atoms): 16 s (128 k-points) and 29 s (35 k-points, spin-polarised) on 4 vCPUs.", "r²SCAN+rVV10 relaxation (12 atoms, 35 k-points, 6 steps): 29 s on 4 vCPUs (Intel Xeon).", "r²SCAN+rVV10 single point with band energies (12 atoms, 35 k-points, bands at 50 k-points): 9 s on 16 vCPUs (Intel Xeon).", "r²SCAN+rVV10 single point with band energies (12 atoms, 35 k-points, bands at 13 k-points): 18 s on 4 vCPUs (Intel Xeon).", "Together these used 9.3 vCPU-minutes."]}}